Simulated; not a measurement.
{"formula": "CsAgMgBr4", "space_group": "P2_1/m", "property": "relaxed structure and formation energy", "method": {"name": "r²SCAN+rVV10", "program": "dft"}, "notes": ["A learned potential took the relaxation's first steps, and DFT finished it. No distortion of lower symmetry was looked for, except any that an order of spins or orbitals brings, so the crystal may be unstable against one.", "The hull is built from a list of measured and predicted phases of these elements, in the same method. Most of those were relaxed by a learned potential and then loosely by DFT, which in a few left the potential's cell as it was.", "In our tests the cohesive energies of 22 transition metals missed by 0.4 eV per atom on average, and a compound carries its elements' errors in proportion.", "A label such as Br1 counts that element's sites, in the structure's order.", "The formation energy is relative to bcc Cs, fcc Ag, hcp Mg and solid Br₂.", "Our list of phases has no other structure of this formula, so none was compared.", "r²SCAN+rVV10 puts Cu's and Ag's filled d levels too high, so such a compound's gap is typically 1 to 2 eV too narrow, and can close."], "caution": "Some of these results are doubtful; see the notes after them.", "structure": {"cell": {"a": 6.48, "b": 7.488, "c": 10.178, "beta": 113.72}, "sites": [["Cs", "2e", 0.1549, 0.25, 0.422], ["Ag", "2e", 0.3449, 0.25, 0.9797], ["Mg", "2e", 0.6752, 0.25, 0.8149], ["Br", "2e", 0.7732, 0.25, 0.6038], ["Br", "2e", 0.9923, 0.25, 0.0516], ["Br", "4f", 0.402, -0.0009, 0.7894]], "relaxed_in": "r²SCAN+rVV10", "before_relaxation": {"source": "a calculated one from the Alexandria database", "space_group": "P2_1/m", "cell": {"a": 6.863, "b": 7.83, "c": 9.81, "beta": 105.49}, "sites": [["Cs", "2e", 0.244, 0.25, 0.4316], ["Ag", "2e", 0.349, 0.25, 0.9837], ["Mg", "2e", 0.7166, 0.25, 0.8225], ["Br", "2e", 0.8198, 0.25, 0.5964], ["Br", "2e", 0.9905, 0.25, 0.0481], ["Br", "4f", 0.4623, 0.0066, 0.7985]]}}, "values": {"formation_energy_eV_per_atom": -1.415, "energy_above_hull_meV_per_atom": 72, "cohesive_energy_eV_per_atom": 3.08, "band_gap_eV": 3.22, "gap_is_direct": false, "least_direct_gap_eV": 3.24, "density_g_per_cm3": 4.29, "volume_Å3_per_atom": 32.29, "magnetic_order": "none", "dimensions_of_bonding": 3, "is_polar": false, "nearest_neighbours_Å": {"Mg–Br": 2.46, "Ag–Br": 2.67, "Cs–Br": 3.48}, "neighbours": {"Cs": "9 Br at 3.48 to 3.91 Å [2 more Br at 4.62 Å]", "Ag": "5 Br (1 at 2.67, 2 at 2.83 and 2 at 2.93 Å) and 1 Mg at 3.21 Å", "Mg": "4 Br (1 at 2.46, 1 at 2.47 and 2 at 2.52 Å) and 1 Ag at 3.21 Å [MgBr₄ tetrahedron, angles 96 to 116°]", "Br1": "1 Mg at 2.47 Å and 4 Cs (1 at 3.64, 1 at 3.68 and 2 at 3.80 Å)", "Br2": "1 Mg at 2.46 Å, 1 Ag at 2.67 Å and 1 Cs at 3.48 Å", "Br3": "1 Mg at 2.52 Å, 2 Ag at 2.83 and 2.93 Å and 2 Cs at 3.86 and 3.91 Å"}, "lowest_mixture_of_other_formulas": [{"formula": "CsMgBr3", "space_group": "P6_3/mmc", "share_of_atoms": 0.714, "formation_energy_eV_per_atom": -1.908, "structure_is_from": "the Materials Project"}, {"formula": "AgBr", "space_group": "Fm-3m", "share_of_atoms": 0.286, "formation_energy_eV_per_atom": -0.436, "structure_is_from": "the Materials Project"}], "energy_above_that_mixture_meV_per_atom": 72}, "notes_on_the_results": {"notes": ["The crystal's relaxation moved far from the starting structure.", "Through its 5 Br, Ag shares edges with 2 Ag and 1 Mg, and corners with 3 Mg. Through its 4 Br, Mg shares an edge with 1 Ag, and corners with 3 Ag. That count leaves out Cs.", "No moments survive from a start with parallel spins.", "The band gap is indirect, from the zone-boundary point k = (0.5, 0, 0) to Γ. The least direct gap lies at Γ. Here k is in the reciprocal axes of the conventional cell."], "on_the_method": {"known_error": "On compounds with a large volume per atom in our tests, it missed measured formation enthalpies by 0.06 eV per atom and volumes by 1.7% on average. Its competing phases and elements may have used any of our builds. Put on one zero, their energies agreed within 0.13 meV per atom in nine of ten, but about one magnetic run in fifty ended in another state."}}, "run_times": {"relaxation_and_ground_state": ["The learned potential PET-MAD, first guess at the structure, which DFT may not use (14 atoms): 9 s on 4 vCPUs (AMD EPYC).", "r²SCAN+rVV10 single point (14 atoms, 24 k-points, spin-polarised): 19 s on 4 vCPUs (Intel Xeon).", "r²SCAN+rVV10 single point (14 atoms, 90 k-points): 7 s on 16 vCPUs (AMD EPYC).", "r²SCAN+rVV10 relaxation, 2 runs (14 atoms, 24 k-points): 6 s (2 steps) and 12 s (10 steps) on 16 vCPUs (Intel Xeon).", "r²SCAN+rVV10 single point with band energies, 2 runs (14 atoms, 24 k-points): 8 s (bands at 21 k-points) and 22 s (bands at 81 k-points) on 16 vCPUs (Intel Xeon).", "Together these used 17 vCPU-minutes."]}}